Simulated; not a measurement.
{"material": "amorphous Zr₀.₇La₀.₃O₁.₈₅ on monolayer MoS₂", "family": "amorphous insulators on monolayer channels", "design": {"channel": "MoS2", "host": "Zr", "guest": "La", "share": 0.3, "nitrogen": 0}, "what": "one cell of amorphous Zr₀.₇La₀.₃O₁.₈₅", "formula": "La10Zr24O63", "method": "Quenched from the melt with the learned potential PET-MAD, which also gave the vibrations, and relaxed with its cell in r²SCAN (our DFT code). The gap with vibrations is from one snapshot, so its difference from the gap at rest is noisy. A gap is at Γ. It passes over one filled level for every 20 anions, and up to as many empty ones that are spread over fewer than ten atoms. The optical permittivity is from r²SCAN in VASP.", "check_against_measurements": {"summary": "This method failed its check, against 20 barriers for holes by photoemission on MoS₂ and WS₂ of one or more layers. A change of insulator was 1.31 eV off (root mean square), where 0.5 was allowed and predicting no change gives 1.28. The values were 1.0 eV off, and the worst, one each of TiO₂ and ZnO, 2.5 eV. Three changes of channel on silica were 0.95 eV off, against 0.57. Six conduction edges by internal photoemission were from 0.4 eV too low to 1.4 eV too high. These figures are from before hydrogen was tethered to the anions in the melt. The channel's gap, which the barrier for electrons subtracts, is unchecked, as are the density, the permittivity and the bonds.", "properties": {}}, "caveats": ["By our own rule, a cell is partly crystallised if its cations' strongest Bragg peak is over half a perfect crystal's. Glassy ones have 0.15 to 0.4 of it, and some lie between.", "The hybrid's gaps of these glasses can miss those of real films by about 2 eV either way. Silica's is 9.9 eV against a measured 8.9 (Afanas'ev and Stesmans, 2000)."], "quench_ps": 13.8, "partly_crystallised": false, "density_g_cm3": 5.543, "optical_permittivity_zz": 4.297, "gap_ev": {"r2scan": 4.424, "hse06": 5.486, "dielectric_dependent_pbe0": 6.087, "dielectric_dependent_pbe0_with_vibrations": 5.819}, "cations": {"La": {"anions_around": 7.0, "median_bond_angstrom": 2.469}, "Zr": {"anions_around": 6.25, "median_bond_angstrom": 2.112}}, "largest_force_left_ev_angstrom": 0.035, "structure_from_learned_potential": {"lattice_angstrom": [[11.109, 0.0, 0.0], [0.0, 11.109, 0.0], [0.0, 0.0, 11.109]], "sites_fractional": [["La", 0.5985, 0.4154, 0.0965], ["O", 0.0487, 0.6034, 0.5816], ["O", 0.9875, 0.0871, 0.7531], ["O", 0.2417, 0.772, 0.4781], ["Zr", 0.2646, 0.392, 0.2988], ["Zr", 0.8581, 0.5911, 0.0472], ["Zr", 0.5271, 0.3955, 0.4253], ["Zr", 0.892, 0.7216, 0.5794], ["O", 0.6038, 0.2754, 0.2718], ["O", 0.9882, 0.8082, 0.4413], ["O", 0.3519, 0.4891, 0.429], ["Zr", 0.6569, 0.8479, 0.1127], ["O", 0.4904, 0.0346, 0.3783], ["O", 0.379, 0.6414, 0.6395], ["O", 0.2883, 0.5548, 0.184], ["Zr", 0.6666, 0.6403, 0.3317], ["Zr", 0.2248, 0.5894, 0.5233], ["O", 0.5837, 0.7852, 0.7632], ["La", 0.9135, 0.9296, 0.2848], ["O", 0.5279, 0.7427, 0.4027], ["O", 0.228, 0.9708, 0.6823], ["O", 0.5975, 0.6738, 0.1511], ["O", 0.5675, 0.5569, 0.7453], ["O", 0.6898, 0.3218, 0.4771], ["Zr", 0.9545, 0.5288, 0.3357], ["La", 0.26, 0.9332, 0.0687], ["O", 0.5019, 0.0901, 0.6912], ["O", 0.889, 0.1663, 0.9586], ["Zr", 0.2747, 0.3249, 0.0008], ["La", 0.0347, 0.5092, 0.7772], ["La", 0.4103, 0.9032, 0.777], ["O", 0.7604, 0.749, 0.9808], ["O", 0.5912, 0.017, 0.1491], ["O", 0.3838, 0.3272, 0.1466], ["La", 0.7239, 0.4409, 0.6584], ["La", 0.935, 0.8687, 0.8801], ["O", 0.1349, 0.2153, 0.9603], ["Zr", 0.4106, 0.6725, 0.1191], ["O", 0.1132, 0.9412, 0.2141], ["O", 0.0056, 0.6686, 0.9446], ["Zr", 0.476, 0.15, 0.229], ["O", 0.1854, 0.2157, 0.6735], ["O", 0.2536, 0.7216, 0.0261], ["O", 0.4047, 0.3306, 0.8636], ["O", 0.4665, 0.8764, 0.5742], ["Zr", 0.7799, 0.2533, 0.3288], ["Zr", 0.3912, 0.8706, 0.3991], ["O", 0.8128, 0.9557, 0.0827], ["O", 0.3819, 0.8271, 0.2209], ["O", 0.4649, 0.3615, 0.6123], ["O", 0.1145, 0.9468, 0.9203], ["O", 0.2256, 0.4721, 0.6701], ["Zr", 0.8233, 0.1793, 0.7813], ["O", 0.9592, 0.4434, 0.0026], ["Zr", 0.9867, 0.2717, 0.0732], ["Zr", 0.1431, 0.581, 0.0665], ["O", 0.7963, 0.2704, 0.1401], ["O", 0.2571, 0.0029, 0.4359], ["O", 0.9967, 0.8402, 0.6774], ["O", 0.1731, 0.2574, 0.3992], ["O", 0.1316, 0.5085, 0.3748], ["O", 0.5467, 0.5041, 0.2824], ["O", 0.9224, 0.3564, 0.383], ["O", 0.8463, 0.6088, 0.7178], ["O", 0.5632, 0.2091, 0.0321], ["Zr", 0.6047, 0.6622, 0.8988], ["O", 0.301, 0.1059, 0.1933], ["La", 0.6573, 0.004, 0.5303], ["La", 0.3467, 0.1652, 0.5547], ["O", 0.7243, 0.8014, 0.5588], ["Zr", 0.7287, 0.1166, 0.0501], ["O", 0.4017, 0.2664, 0.3733], ["Zr", 0.1169, 0.9007, 0.5385], ["O", 0.9113, 0.3371, 0.7203], ["O", 0.2097, 0.477, 0.9264], ["O", 0.7179, 0.5193, 0.9552], ["Zr", 0.3964, 0.4716, 0.7334], ["O", 0.6862, 0.0701, 0.8757], ["O", 0.7763, 0.0813, 0.3584], ["Zr", 0.152, 0.0974, 0.3047], ["O", 0.4682, 0.5628, 0.9754], ["O", 0.7427, 0.8021, 0.2682], ["O", 0.9999, 0.1632, 0.2183], ["O", 0.3515, 0.0793, 0.894], ["O", 0.7926, 0.5263, 0.213], ["O", 0.5045, 0.8078, 0.9907], ["La", 0.0118, 0.2307, 0.5548], ["O", 0.8316, 0.6099, 0.4344], ["O", 0.0036, 0.6215, 0.1816], ["Zr", 0.5257, 0.1848, 0.8465], ["O", 0.0336, 0.0452, 0.4522], ["O", 0.6129, 0.5539, 0.5039], ["Zr", 0.552, 0.7059, 0.5964], ["O", 0.7978, 0.1266, 0.6149], ["O", 0.6663, 0.29, 0.7961], ["Zr", 0.1571, 0.0919, 0.8091], ["O", 0.1435, 0.3745, 0.1418]]}, "structure_after_r2scan": {"lattice_angstrom": [[11.04, -0.018, 0.133], [-0.018, 11.277, 0.163], [0.133, 0.163, 11.04]], "sites_fractional": [["La", 0.6003, 0.4144, 0.096], ["O", 0.0572, 0.6193, 0.5928], ["O", 0.9848, 0.0799, 0.7672], ["O", 0.2451, 0.7749, 0.4779], ["Zr", 0.2619, 0.3951, 0.3017], ["Zr", 0.8617, 0.5927, 0.0418], ["Zr", 0.524, 0.3964, 0.4267], ["Zr", 0.8911, 0.7207, 0.577], ["O", 0.6019, 0.2787, 0.2756], ["O", 0.9917, 0.8101, 0.4381], ["O", 0.3501, 0.4889, 0.427], ["Zr", 0.6598, 0.8495, 0.1089], ["O", 0.4911, 0.0382, 0.3835], ["O", 0.3755, 0.6386, 0.6398], ["O", 0.2832, 0.5567, 0.1846], ["Zr", 0.6687, 0.6399, 0.3291], ["Zr", 0.226, 0.5919, 0.5241], ["O", 0.5803, 0.783, 0.7594], ["La", 0.9119, 0.9334, 0.2851], ["O", 0.5297, 0.743, 0.4021], ["O", 0.2263, 0.9748, 0.68], ["O", 0.6004, 0.6785, 0.1521], ["O", 0.5621, 0.5569, 0.748], ["O", 0.6858, 0.3207, 0.4806], ["Zr", 0.9535, 0.524, 0.3284], ["La", 0.2684, 0.9343, 0.0717], ["O", 0.5041, 0.0859, 0.6927], ["O", 0.8848, 0.1778, 0.958], ["Zr", 0.2738, 0.3276, 0.0071], ["La", 0.0318, 0.5041, 0.775], ["La", 0.4034, 0.8974, 0.7769], ["O", 0.7651, 0.7508, 0.976], ["O", 0.5916, 0.0138, 0.1544], ["O", 0.383, 0.3336, 0.1504], ["La", 0.7181, 0.4397, 0.6588], ["La", 0.9414, 0.8722, 0.8779], ["O", 0.1367, 0.2168, 0.9611], ["Zr", 0.4135, 0.6724, 0.1257], ["O", 0.1144, 0.947, 0.2132], ["O", 0.0115, 0.6667, 0.9359], ["Zr", 0.4773, 0.1533, 0.2313], ["O", 0.1828, 0.2135, 0.672], ["O", 0.2629, 0.7254, 0.023], ["O", 0.4052, 0.325, 0.868], ["O", 0.4659, 0.8738, 0.574], ["Zr", 0.7766, 0.2527, 0.3325], ["Zr", 0.3942, 0.8726, 0.3992], ["O", 0.8159, 0.9588, 0.0791], ["O", 0.3831, 0.8254, 0.2232], ["O", 0.4618, 0.3632, 0.6152], ["O", 0.1248, 0.9424, 0.9208], ["O", 0.2226, 0.4686, 0.6677], ["Zr", 0.8195, 0.1801, 0.7823], ["O", 0.9585, 0.4437, 0.9977], ["Zr", 0.9844, 0.2748, 0.0733], ["Zr", 0.1497, 0.5875, 0.0562], ["O", 0.7944, 0.2705, 0.1425], ["O", 0.2569, 0.0023, 0.4307], ["O", 0.987, 0.844, 0.6736], ["O", 0.1693, 0.2545, 0.3947], ["O", 0.126, 0.5074, 0.3828], ["O", 0.5455, 0.5065, 0.2803], ["O", 0.9201, 0.3533, 0.3812], ["O", 0.8427, 0.602, 0.7123], ["O", 0.5599, 0.2067, 0.0401], ["Zr", 0.6064, 0.6636, 0.8987], ["O", 0.3045, 0.1102, 0.1878], ["La", 0.6571, 0.0023, 0.5371], ["La", 0.3454, 0.1572, 0.554], ["O", 0.7241, 0.7993, 0.5551], ["Zr", 0.7284, 0.1176, 0.0549], ["O", 0.399, 0.2685, 0.3765], ["Zr", 0.1164, 0.8998, 0.5363], ["O", 0.9082, 0.3343, 0.7137], ["O", 0.2193, 0.4796, 0.9222], ["O", 0.7208, 0.5237, 0.9532], ["Zr", 0.3908, 0.4682, 0.7371], ["O", 0.6837, 0.0712, 0.8823], ["O", 0.7724, 0.0816, 0.3601], ["Zr", 0.1519, 0.0993, 0.3008], ["O", 0.4724, 0.5651, 0.9845], ["O", 0.7484, 0.7993, 0.2629], ["O", 0.9973, 0.1614, 0.2172], ["O", 0.355, 0.0719, 0.8951], ["O", 0.7928, 0.5261, 0.2101], ["O", 0.5088, 0.8082, 0.9907], ["La", 0.0093, 0.2259, 0.5514], ["O", 0.8385, 0.6084, 0.4321], ["O", 0.0075, 0.6187, 0.1735], ["Zr", 0.5208, 0.1766, 0.851], ["O", 0.033, 0.0437, 0.4514], ["O", 0.6117, 0.5535, 0.5014], ["Zr", 0.55, 0.7034, 0.595], ["O", 0.8034, 0.121, 0.6178], ["O", 0.6622, 0.2858, 0.7959], ["Zr", 0.1558, 0.0938, 0.8131], ["O", 0.1401, 0.3753, 0.1424]]}, "run_times": ["r²SCAN and HSE06 on the channel in our DFT code, 2 runs (3 to 12 atoms): 8 to 30 s each on 16 vCPUs (AMD EPYC, Intel Xeon).", "melt, quench and vibrations of the glass with PET-MAD, 6 runs (97 atoms): 1,274 to 2,112 s each on 4 vCPUs (AMD EPYC, Intel Xeon).", "r²SCAN relaxation of the glass in our DFT code, 6 runs (97 atoms): 145 to 419 s each on 16 vCPUs (AMD EPYC).", "levels of the glass in our DFT code, once with HSE06 and twice with dielectric-dependent PBE0, 6 runs (97 atoms): 240 to 477 s each on 16 vCPUs (AMD EPYC, Intel Xeon).", "melt and quench of the film with PET-MAD, 16 runs (126 atoms): 1,556 to 3,026 s each on 4 vCPUs (AMD EPYC).", "relaxation of the sheet on the film with PET-MAD and D3, 16 runs (162 atoms): 496 to 998 s each on 4 vCPUs (AMD EPYC).", "r²SCAN+rVV10 relaxation of the stack in our DFT code, 16 runs (162 atoms): 68 to 155 s each on 16 vCPUs (AMD EPYC, Intel Xeon)."]}